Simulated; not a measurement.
{"material": "PdSn₄ on Ge(110)", "family": "metallic compounds on silicon and germanium", "design": {"semiconductor": "Ge", "face": "(110)", "contact": "PdSn4"}, "name": "PdSn₄ on Ge(110)", "semiconductor": "Ge", "semiconductor_face": "(110)", "contact": "PdSn4", "contact_structure": "relaxed from COD 1536196", "contact_space_group": "Ccce", "spin": "none, so any magnetic order is left out", "terminating_element": null, "segregated_element": null, "method": "Periodic cells of alternating semiconductor and contact, each with two interfaces and its own orientation of the contact, which takes the strain. The learned potential PET-MAD chose each cell's endings and arrangement. Our DFT code then relaxed all but the semiconductor's middle in r²SCAN (PAW, 480 eV). A barrier joins r²SCAN's Fermi level to the bulk's HSE06 band edges through the electrostatic potential in that middle, with spin–orbit coupling in the valence edge. It and the interface energy are means of the cell's two interfaces. The interface energy is against the bulk semiconductor and the strained contact, whose strain energy is the learned potential's, at the chemical potentials given, which are in the middle of any range that is left free, and against the pure element for any added atoms. That with no reservoir has each cell at the potentials that favour it least, of those that the two crystals allow. A relaxation has settled once its forces are under 0.12 eV/Å and the next step promises under 0.03 eV, or once they are under 0.35 eV/Å and two steps have gained under 0.03 eV.", "check_against_measurements": {"summary": "This method failed its comparison with measurements on such contacts. Against published barriers of 12 compound contacts on Si and Ge, half of them sputtered nitrides and most with one reading, it was 0.30 eV off (root mean square). The difference between two contacts was 0.36 eV off, which is worse than the 0.26 eV of predicting none, and had the right sign in only 7 of 18 pairs that differ by 0.2 eV or more. Three of the nitrides, including the worst miss, had an amorphous layer at the interface, which the calculation lacks, but it fails without them too. SiGe and interface energies are unchecked. So these values are this method's, and aren't known to be a real contact's.", "properties": {}}, "known_limit": "In the comparison with measurements, six of the seven contacts on Ge whose electron barriers were calculated under 0.35 eV measure 0.49 to 0.60 eV. So a low calculated electron barrier on Ge, or a high one for holes, is probably not a real contact's.", "notes": ["with one cell, the barrier is that of the arrangement found, and another search could give a different one", "every interface is clean and at 0 K; the search lets the outer 3 to 4 Å of each crystal mix, which for a reactive metal can take up most or all of the contact, as that may be only 11 Å thick", "the search is short and can miss the lowest arrangement, and the barriers have no image lowering or band bending", "the k-mesh is shifted to leave out the zone's centre, so states at a band's very edge aren't sampled; a negative barrier means that the Fermi level lies in the band, and its size is rough", "VASP supplied the band edges' small steps from the k-mesh to the true extrema, and the spin–orbit shift"], "caution": "Some of these results are doubtful; see the notes after them.", "electron_barrier_eV": 0.66, "hole_barrier_eV": -0.01, "hse06_band_gap_eV": 0.65, "interface_energy_J_per_m2": 0.77, "interface_energy_with_no_reservoir_J_per_m2": 0.84, "values_are": "means over the cells", "cells_without_a_result": 0, "barrier_standard_error_eV": 0.14, "barrier_standard_error_is": "from the 0.14 eV by which such a contact's cells usually scatter", "chemical_potentials_against_the_elements_eV": {"Ge": 0.0, "Pd": -0.63, "Sn": -0.16}, "cells": [{"contact_face": "(001)", "contact_strains_percent": [5.5, -4.0], "area_angstrom2": 113.9, "formula": "Ge131Pd16Sn70", "electron_barrier_eV": 0.66, "hole_barrier_eV": -0.01, "interface_energy_J_per_m2": 0.77, "k_mesh": [4, 2, 1], "largest_force_eV_per_angstrom": 0.073, "relaxation_settled": true, "thickest_mixed_layer_angstrom": 0.0, "contact_atoms": 86, "contact_atoms_over_3.6_angstrom_from_the_semiconductors": 66, "structure_from_the_learned_potential": {"lattice_angstrom": [[4.013, 5.676, 0.0], [-12.04, 11.351, 0.0], [3.895, -3.297, 46.381]], "species": ["Sn", "Sn", "Sn", "Sn", "Sn", "Sn", "Sn", "Pd", "Pd", "Pd", "Sn", "Sn", "Sn", "Sn", "Sn", "Sn", "Sn", "Sn", "Sn", "Ge", "Ge", "Ge", "Ge", "Ge", "Ge", "Ge", "Ge", "Ge", "Ge", "Ge", "Ge", "Ge", "Ge", "Ge", "Ge", "Ge", "Ge", "Ge", "Ge", "Ge", "Ge", "Ge", "Ge", "Ge", "Ge", "Ge", "Ge", "Ge", "Ge", "Ge", "Ge", "Ge", "Ge", "Ge", "Ge", "Ge", "Ge", "Ge", "Ge", "Ge", "Ge", "Ge", "Ge", "Ge", "Ge", "Ge", "Ge", "Ge", "Ge", "Ge", "Ge", "Ge", "Ge", "Ge", "Ge", "Ge", "Ge", "Ge", "Ge", "Ge", "Ge", "Ge", "Ge", "Ge", "Ge", "Ge", "Ge", "Ge", "Ge", "Ge", "Ge", "Ge", "Ge", "Ge", "Ge", "Ge", "Ge", "Ge", "Ge", "Ge", "Ge", "Ge", "Ge", "Ge", "Ge", "Ge", "Ge", "Ge", "Ge", "Ge", "Ge", "Ge", "Ge", "Ge", "Ge", "Ge", "Ge", "Ge", "Ge", "Ge", "Ge", "Ge", "Ge", "Ge", "Ge", "Ge", "Ge", "Ge", "Ge", "Ge", "Ge", "Ge", "Ge", "Ge", "Ge", "Ge", "Ge", "Ge", "Ge", "Ge", "Ge", "Ge", "Ge", "Ge", "Ge", "Ge", "Ge", "Ge", "Ge", "Ge", "Sn", "Sn", "Pd", "Sn", "Sn", "Sn", "Sn", "Sn", "Sn", "Sn", "Pd", "Pd", "Pd", "Sn", "Sn", "Sn", "Sn", "Sn", "Sn", "Sn", "Sn", "Sn", "Sn", "Sn", "Pd", "Pd", "Pd", "Sn", "Sn", "Sn", "Sn", "Sn", "Sn", "Sn", "Sn", "Sn", "Sn", "Sn", "Sn", "Sn", "Sn", "Sn", "Sn", "Pd", "Pd", "Pd", "Sn", "Sn", "Sn", "Sn", "Sn", "Sn", "Sn", "Sn", "Sn", "Sn", "Sn", "Sn", "Pd", "Pd", "Pd", "Sn", "Sn", "Sn", "Sn", "Sn", "Sn"], "cartesian_positions_angstrom": [[-2.321, 7.346, -18.102], [-7.872, 10.266, -17.549], [-5.924, 13.705, -17.559], [-0.349, 2.205, -17.076], [1.606, 4.481, -17.122], [-4.766, 4.867, -17.032], [-3.011, 8.962, -15.893], [-8.143, 14.721, -16.245], [-5.666, 9.418, -16.134], [-2.379, 3.85, -16.0], [-0.324, 5.293, -14.697], [-9.614, 13.053, -14.657], [-6.368, 13.411, -14.538], [-7.649, 10.748, -14.551], [-6.072, 7.312, -14.52], [-11.919, 11.16, -14.617], [1.866, 7.334, -14.448], [-4.381, 11.192, -14.399], [-3.814, 5.496, -14.248], [-1.947, 7.356, -14.072], [0.002, 4.239, -12.196], [-9.961, 14.219, -12.194], [-8.029, 15.766, -12.088], [-7.963, 9.872, -12.045], [-6.063, 14.303, -12.044], [-4.09, 9.923, -12.035], [-6.016, 8.389, -12.028], [-2.032, 8.554, -11.964], [-1.994, 2.796, -12.023], [-3.998, 4.209, -11.957], [0.009, 5.635, -10.118], [-10.014, 12.83, -10.123], [-6.03, 12.799, -10.08], [-8.025, 11.376, -10.088], [-4.047, 11.346, -10.039], [-1.994, 7.072, -10.015], [-6.026, 7.042, -10.006], [0.018, 0.055, -10.036], [1.999, 7.078, -10.025], [-4.002, 5.666, -9.999], [-8.031, 9.954, -8.056], [-6.02, 14.191, -8.042], [-10.016, 14.19, -8.056], [-2.008, 8.507, -8.021], [0.006, 4.259, -8.057], [-6.034, 8.508, -8.031], [-8.014, 15.629, -8.043], [-4.026, 9.928, -8.029], [-2.004, 2.83, -8.027], [-4.009, 4.243, -8.008], [-6.02, 12.77, -6.02], [-2.007, 7.095, -6.02], [-6.02, 7.095, -6.02], [-10.033, 12.77, -6.02], [2.007, 7.095, -6.02], [-8.027, 11.351, -6.02], [-4.013, 5.676, -6.02], [-4.013, 11.351, -6.02], [0.0, 0.0, -6.02], [0.0, 5.676, -6.02], [-8.027, 9.932, -4.013], [-4.013, 4.257, -4.013], [-4.013, 9.932, -4.013], [-8.027, 15.608, -4.013], [0.0, 4.257, -4.013], [-6.02, 14.189, -4.013], [-2.007, 8.514, -4.013], [-6.02, 8.514, -4.013], [-10.033, 14.189, -4.013], [-2.007, 2.838, -4.013], [-6.02, 12.77, -2.007], [-2.007, 7.095, -2.007], [-6.02, 7.095, -2.007], [-10.033, 12.77, -2.007], [2.007, 7.095, -2.007], [-8.027, 11.351, -2.007], [-4.013, 5.676, -2.007], [-4.013, 11.351, -2.007], [-12.04, 11.351, -2.007], [0.0, 5.676, -2.007], [-8.027, 9.932, 0.0], [-4.013, 4.257, 0.0], [-4.013, 9.932, 0.0], [-8.027, 15.608, 0.0], [0.0, 4.257, 0.0], [-6.02, 14.189, 0.0], [-2.007, 8.514, 0.0], [-6.02, 8.514, 0.0], [-10.033, 14.189, 0.0], [-2.007, 2.838, 0.0], [-6.02, 12.77, 2.007], [-2.007, 7.095, 2.007], [-6.02, 7.095, 2.007], [-10.033, 12.77, 2.007], [2.007, 7.095, 2.007], [-8.027, 11.351, 2.007], [-4.013, 5.676, 2.007], [-4.013, 11.351, 2.007], [0.0, 0.0, 2.007], [0.0, 5.676, 2.007], [-8.027, 9.932, 4.013], [-4.013, 4.257, 4.013], [-4.013, 9.932, 4.013], [-8.027, 15.608, 4.013], [0.0, 4.257, 4.013], [-6.02, 14.189, 4.013], [-2.007, 8.514, 4.013], [-6.02, 8.514, 4.013], [-10.033, 14.189, 4.013], [-2.007, 2.838, 4.013], [-6.02, 12.77, 6.02], [-2.007, 7.095, 6.02], [-6.02, 7.095, 6.02], [-10.033, 12.77, 6.02], [2.007, 7.095, 6.02], [-8.027, 11.351, 6.02], [-4.013, 5.676, 6.02], [-4.013, 11.351, 6.02], [0.0, 0.0, 6.02], [0.0, 5.676, 6.02], [-8.02, 15.604, 8.025], [0.002, 4.266, 8.007], [-8.03, 9.935, 8.039], [-2.027, 8.493, 8.057], [-4.006, 9.943, 8.034], [-2.001, 2.844, 8.032], [-6.017, 14.174, 8.039], [-6.008, 8.509, 8.041], [-10.037, 14.186, 8.047], [-4.027, 4.251, 8.063], [-0.006, 5.753, 9.943], [-8.03, 17.026, 10.024], [-6.015, 12.739, 10.044], [-3.977, 11.361, 10.045], [2.03, 7.115, 10.046], [-2.062, 7.072, 10.086], [-8.062, 11.381, 10.035], [-10.066, 12.799, 10.097], [-5.976, 7.084, 10.056], [-4.029, 5.589, 10.15], [-0.015, 4.393, 11.929], [-7.994, 15.565, 11.986], [-8.055, 9.925, 11.996], [1.964, 2.917, 12.106], [-2.066, 8.347, 12.208], [-5.99, 8.588, 11.993], [-6.016, 14.107, 12.067], [-3.944, 9.96, 12.056], [-4.051, 4.095, 12.17], [-1.931, 2.792, 12.118], [0.284, 6.023, 14.087], [-8.028, 16.752, 14.368], [-1.61, 1.946, 14.42], [-2.373, 7.043, 14.727], [1.046, 2.714, 14.675], [-6.12, 13.08, 14.578], [-3.814, 11.221, 14.453], [-7.824, 10.584, 14.618], [-6.118, 7.959, 14.592], [-3.22, 4.216, 14.77], [1.846, 4.978, 15.944], [-6.08, 15.466, 15.815], [-3.94, 8.912, 15.884], [-9.65, 12.314, 16.6], [-5.088, 7.156, 17.632], [2.364, 7.458, 17.08], [-8.083, 15.811, 17.585], [-2.318, 4.901, 18.693], [-5.743, 10.598, 17.007], [0.428, 3.971, 17.974], [-1.561, 9.856, 16.66], [-8.499, 8.714, 17.739], [-7.664, 13.025, 18.688], [0.049, 7.959, 18.845], [0.544, 1.276, 18.674], [-2.356, 7.443, 17.779], [-5.17, 12.182, 19.241], [-4.31, 14.133, 20.98], [-5.726, 9.541, 19.784], [-2.014, 4.043, 21.651], [-3.317, 7.852, 20.278], [-7.22, 14.901, 22.145], [-9.711, 10.926, 19.801], [-0.668, 7.867, 21.948], [-2.78, 10.924, 19.527], [-9.953, 14.351, 20.432], [2.321, 6.089, 19.987], [0.802, 4.69, 22.844], [-2.266, 10.428, 22.458], [-8.955, 12.14, 22.449], [2.91, 6.838, 22.803], [-3.98, 6.532, 22.75], [-6.021, 11.679, 21.971], [-1.565, 5.806, 23.787], [-4.281, 11.388, 23.94], [-6.971, 16.966, 23.982], [-10.554, 13.86, 24.789], [-1.097, 8.393, 24.937], [-3.584, 13.942, 23.92], [1.86, 8.924, 24.856], [-4.75, 8.826, 24.556], [-7.653, 14.596, 25.282], [-8.868, 17.334, 26.097], [-3.453, 6.081, 25.859], [-6.103, 11.918, 25.855], [0.122, 5.557, 25.981], [-2.416, 11.332, 25.837], [-8.78, 10.481, 25.498], [-0.4, 2.89, 26.898], [-3.027, 8.685, 26.808], [-5.772, 14.288, 27.322], [-2.443, 4.144, 28.327], [-5.249, 9.787, 28.044], [-7.607, 15.691, 28.685], [-10.013, 12.555, 27.673], [-0.723, 7.659, 28.176], [-3.388, 13.202, 28.108]]}, "structure_relaxed_in_r2scan": {"lattice_angstrom": [[4.013, 5.676, 0.0], [-12.04, 11.351, 0.0], [3.862, -3.21, 46.446]], "species": ["Sn", "Sn", "Sn", "Sn", "Sn", "Sn", "Sn", "Pd", "Pd", "Pd", "Sn", "Sn", "Sn", "Sn", "Sn", "Sn", "Sn", "Sn", "Sn", "Ge", "Ge", "Ge", "Ge", "Ge", "Ge", "Ge", "Ge", "Ge", "Ge", "Ge", "Ge", "Ge", "Ge", "Ge", "Ge", "Ge", "Ge", "Ge", "Ge", "Ge", "Ge", "Ge", "Ge", "Ge", "Ge", "Ge", "Ge", "Ge", "Ge", "Ge", "Ge", "Ge", "Ge", "Ge", "Ge", "Ge", "Ge", "Ge", "Ge", "Ge", "Ge", "Ge", "Ge", "Ge", "Ge", "Ge", "Ge", "Ge", "Ge", "Ge", "Ge", "Ge", "Ge", "Ge", "Ge", "Ge", "Ge", "Ge", "Ge", "Ge", "Ge", "Ge", "Ge", "Ge", "Ge", "Ge", "Ge", "Ge", "Ge", "Ge", "Ge", "Ge", "Ge", "Ge", "Ge", "Ge", "Ge", "Ge", "Ge", "Ge", "Ge", "Ge", "Ge", "Ge", "Ge", "Ge", "Ge", "Ge", "Ge", "Ge", "Ge", "Ge", "Ge", "Ge", "Ge", "Ge", "Ge", "Ge", "Ge", "Ge", "Ge", "Ge", "Ge", "Ge", "Ge", "Ge", "Ge", "Ge", "Ge", "Ge", "Ge", "Ge", "Ge", "Ge", "Ge", "Ge", "Ge", "Ge", "Ge", "Ge", "Ge", "Ge", "Ge", "Ge", "Ge", "Ge", "Ge", "Ge", "Ge", "Ge", "Sn", "Sn", "Pd", "Sn", "Sn", "Sn", "Sn", "Sn", "Sn", "Sn", "Pd", "Pd", "Pd", "Sn", "Sn", "Sn", "Sn", "Sn", "Sn", "Sn", "Sn", "Sn", "Sn", "Sn", "Pd", "Pd", "Pd", "Sn", "Sn", "Sn", "Sn", "Sn", "Sn", "Sn", "Sn", "Sn", "Sn", "Sn", "Sn", "Sn", "Sn", "Sn", "Sn", "Pd", "Pd", "Pd", "Sn", "Sn", "Sn", "Sn", "Sn", "Sn", "Sn", "Sn", "Sn", "Sn", "Sn", "Sn", "Pd", "Pd", "Pd", "Sn", "Sn", "Sn", "Sn", "Sn", "Sn"], "cartesian_positions_angstrom": [[-2.328, 6.471, -17.579], [-7.862, 10.297, -17.6], [-5.962, 13.763, -17.573], [-0.672, 2.189, -17.216], [1.554, 4.459, -16.678], [-4.914, 4.825, -17.135], [-3.077, 8.842, -16.016], [-8.158, 14.694, -16.188], [-5.724, 9.403, -16.112], [-2.467, 4.059, -16.059], [-0.402, 5.379, -14.589], [-9.558, 12.993, -14.566], [-6.293, 13.438, -14.533], [-7.632, 10.71, -14.502], [-6.17, 7.309, -14.495], [-11.951, 11.21, -14.584], [1.786, 7.483, -14.49], [-4.403, 11.091, -14.358], [-3.912, 5.493, -14.218], [-2.076, 7.408, -14.004], [0.02, 4.239, -12.15], [-9.948, 14.212, -12.145], [-8.028, 15.773, -12.07], [-7.944, 9.853, -11.984], [-6.058, 14.318, -12.01], [-4.106, 9.896, -11.969], [-6.023, 8.355, -11.976], [-2.037, 8.57, -11.892], [-1.984, 2.813, -12.008], [-4.0, 4.218, -11.909], [0.011, 5.647, -10.095], [-10.003, 12.832, -10.088], [-6.032, 12.801, -10.057], [-8.022, 11.378, -10.058], [-4.063, 11.342, -10.005], [-1.995, 7.069, -9.982], [-6.028, 7.009, -9.971], [0.024, 0.07, -10.027], [2.001, 7.083, -10.015], [-3.995, 5.662, -9.959], [-8.028, 9.952, -8.045], [-6.022, 14.201, -8.035], [-10.015, 14.199, -8.041], [-2.006, 8.51, -8.008], [0.01, 4.26, -8.052], [-6.04, 8.502, -8.024], [-8.011, 15.635, -8.041], [-4.031, 9.918, -8.015], [-2.0, 2.831, -8.02], [-4.003, 4.236, -7.99], [-6.02, 12.77, -6.02], [-2.007, 7.095, -6.02], [-6.02, 7.095, -6.02], [-10.033, 12.77, -6.02], [2.007, 7.095, -6.02], [-8.027, 11.351, -6.02], [-4.013, 5.676, -6.02], [-4.013, 11.351, -6.02], [0.0, 0.0, -6.02], [0.0, 5.676, -6.02], [-8.027, 9.932, -4.013], [-4.013, 4.257, -4.013], [-4.013, 9.932, -4.013], [-8.027, 15.608, -4.013], [0.0, 4.257, -4.013], [-6.02, 14.189, -4.013], [-2.007, 8.514, -4.013], [-6.02, 8.514, -4.013], [-10.033, 14.189, -4.013], [-2.007, 2.838, -4.013], [-6.02, 12.77, -2.007], [-2.007, 7.095, -2.007], [-6.02, 7.095, -2.007], [-10.033, 12.77, -2.007], [2.007, 7.095, -2.007], [-8.027, 11.351, -2.007], [-4.013, 5.676, -2.007], [-4.013, 11.351, -2.007], [-12.04, 11.351, -2.007], [0.0, 5.676, -2.007], [-8.027, 9.932, 0.0], [-4.013, 4.257, 0.0], [-4.013, 9.932, 0.0], [-8.027, 15.608, 0.0], [0.0, 4.257, 0.0], [-6.02, 14.189, 0.0], [-2.007, 8.514, 0.0], [-6.02, 8.514, 0.0], [-10.033, 14.189, 0.0], [-2.007, 2.838, 0.0], [-6.02, 12.77, 2.007], [-2.007, 7.095, 2.007], [-6.02, 7.095, 2.007], [-10.033, 12.77, 2.007], [2.007, 7.095, 2.007], [-8.027, 11.351, 2.007], [-4.013, 5.676, 2.007], [-4.013, 11.351, 2.007], [0.0, 0.0, 2.007], [0.0, 5.676, 2.007], [-8.027, 9.932, 4.013], [-4.013, 4.257, 4.013], [-4.013, 9.932, 4.013], [-8.027, 15.608, 4.013], [0.0, 4.257, 4.013], [-6.02, 14.189, 4.013], [-2.007, 8.514, 4.013], [-6.02, 8.514, 4.013], [-10.033, 14.189, 4.013], [-2.007, 2.838, 4.013], [-6.02, 12.77, 6.02], [-2.007, 7.095, 6.02], [-6.02, 7.095, 6.02], [-10.033, 12.77, 6.02], [2.007, 7.095, 6.02], [-8.027, 11.351, 6.02], [-4.013, 5.676, 6.02], [-4.013, 11.351, 6.02], [0.0, 0.0, 6.02], [0.0, 5.676, 6.02], [-8.007, 15.584, 8.009], [0.016, 4.24, 7.978], [-8.026, 9.932, 8.042], [-2.031, 8.503, 8.024], [-4.01, 9.943, 8.024], [-1.995, 2.836, 8.021], [-6.009, 14.167, 8.033], [-6.01, 8.513, 8.032], [-10.023, 14.172, 8.046], [-4.022, 4.233, 8.029], [0.008, 5.727, 9.896], [-7.998, 16.988, 10.009], [-6.015, 12.743, 10.034], [-3.988, 11.367, 10.024], [2.058, 7.06, 9.99], [-2.043, 7.045, 9.991], [-8.04, 11.356, 10.058], [-10.042, 12.77, 10.078], [-5.982, 7.079, 10.026], [-4.026, 5.603, 10.064], [0.001, 4.341, 11.863], [-7.986, 15.543, 11.984], [-8.037, 9.891, 12.036], [1.974, 2.884, 12.078], [-2.057, 8.375, 12.04], [-5.978, 8.552, 11.979], [-6.004, 14.065, 12.092], [-3.961, 9.953, 12.015], [-4.012, 4.056, 11.987], [-1.916, 2.754, 12.028], [0.308, 5.969, 13.988], [-8.078, 16.705, 14.385], [-1.623, 1.939, 14.361], [-2.341, 7.038, 14.446], [1.051, 2.664, 14.632], [-6.131, 13.033, 14.622], [-3.77, 11.1, 14.454], [-7.863, 10.4, 14.728], [-6.066, 7.771, 14.528], [-3.234, 4.181, 14.564], [1.776, 4.948, 15.919], [-6.162, 15.41, 15.894], [-3.949, 8.712, 15.886], [-9.642, 12.286, 16.545], [-4.796, 6.651, 17.447], [2.322, 7.434, 17.009], [-8.159, 15.908, 17.615], [-2.297, 5.002, 18.9], [-5.694, 10.521, 16.877], [0.335, 4.011, 17.944], [-1.488, 9.607, 16.388], [-8.762, 8.818, 18.033], [-7.839, 13.138, 18.715], [0.107, 8.141, 18.897], [0.479, 1.329, 18.672], [-2.289, 7.507, 17.922], [-5.412, 12.076, 19.056], [-4.955, 13.257, 21.555], [-6.058, 9.323, 19.726], [-1.952, 4.276, 21.755], [-3.172, 8.609, 20.169], [-7.32, 15.181, 21.998], [-9.742, 10.981, 19.868], [-0.489, 8.094, 22.032], [-2.808, 11.9, 19.58], [-10.232, 14.349, 20.52], [2.216, 6.095, 19.993], [0.862, 4.691, 22.958], [-2.078, 10.75, 22.285], [-8.976, 12.225, 22.525], [2.966, 6.942, 22.782], [-3.696, 6.854, 22.536], [-6.459, 10.696, 22.289], [-1.466, 5.922, 23.919], [-4.246, 11.547, 23.723], [-7.001, 17.042, 24.081], [-10.602, 13.887, 25.11], [-1.003, 8.39, 25.096], [-3.357, 14.1, 24.102], [1.924, 9.04, 24.884], [-4.519, 8.922, 24.505], [-7.614, 14.51, 24.993], [-8.877, 17.426, 26.11], [-3.49, 6.146, 25.842], [-5.95, 11.868, 25.866], [0.193, 5.632, 26.196], [-2.504, 11.423, 25.818], [-8.951, 10.321, 25.638], [-0.447, 3.074, 26.999], [-3.039, 8.801, 26.842], [-6.178, 14.158, 27.509], [-2.529, 4.281, 28.372], [-5.339, 9.852, 28.166], [-7.871, 16.023, 28.536], [-8.671, 12.796, 27.426], [-0.742, 7.765, 28.284], [-3.59, 13.253, 28.171]]}}], "notes_on_the_results": {"notes": ["at hole barriers under 0.02 eV the Fermi level is inside r²SCAN's own valence band, whose holes may hold the barrier up", "the search could add or remove atoms at the chemical potentials given, as if from a reservoir, and the interface energy includes what that gained; had the two crystals been their only source, with pure elements left over, the same cells would give 0.84 J/m², or less if those elements reacted in turn"]}, "run_times": ["structure search with the learned potential PET-MAD (217 atoms): 491 s on 16 vCPUs (Intel Xeon).", "r²SCAN relaxation in our DFT code (217 atoms): 872 s on 60 vCPUs (Intel Xeon).", "r²SCAN single point in our DFT code (217 atoms): 1,187 s on 60 vCPUs (Intel Xeon)."]}